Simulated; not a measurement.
{"material": "amorphous Mg₀.₉Ge₀.₁O₁.₁ on InGaAs₂", "family": "amorphous insulators on silicon, germanium and other cubic channels", "design": {"channel": "InGaAs2", "host": "Mg", "guest": "Ge", "share": 0.1, "nitrogen": 0}, "what": "one cell of amorphous Mg₀.₉Ge₀.₁O₁.₁", "formula": "Mg55Ge6O67", "method": "Quenched from the melt with the learned potential PET-MAD, which also gave the vibrations, and relaxed with its cell in r²SCAN (our DFT code). The gap with vibrations is from one snapshot, so its difference from the gap at rest is noisy. A gap is at Γ. It passes over one filled level for every 20 anions, and up to as many empty ones that are spread over fewer than ten atoms. The optical permittivity is from r²SCAN in VASP.", "check_against_measurements": {"summary": "This method failed its check, against internal photoemission from one group on 12 channels and photoemission from seven groups on silicon. Between channels, a change in the insulator's conduction edge over the channel's valence edge was 0.68 eV off (root mean square), where 0.5 was allowed and predicting no change gives 0.70. A change of insulator was 0.69 eV off for electrons, against 0.64, and 0.87 for holes, against 0.92. Without silica, both were about twice as far off as predicting no change. Against internal photoemission, the conduction edges of insulators other than silica lay 0.5 eV too low on silicon, on average, and 0.5 eV too high on germanium. Barriers for holes were 0.7 eV too high on average, and Al₂O₃'s and HfO₂'s on silicon 0.9 to 2.3 eV too high. Nine of the alloy channels weren't compared, SiGe among them. The channel's gap, which the barrier for electrons subtracts, is unchecked, as are the density, the permittivity and the bonds.", "properties": {}}, "caveats": ["By our own rule, a cell is partly crystallised if its cations' strongest Bragg peak is over half a perfect crystal's. Glassy ones have 0.15 to 0.4 of it, and some lie between.", "The hybrid's gaps of these glasses can miss those of real films by about 2 eV either way. Silica's is 9.9 eV against a measured 8.9 (Afanas'ev and Stesmans, 2000)."], "quench_ps": 14.1, "partly_crystallised": false, "density_g_cm3": 3.111, "optical_permittivity_zz": 2.884, "gap_ev": {"r2scan": 3.274, "hse06": 4.278, "dielectric_dependent_pbe0": 5.936, "dielectric_dependent_pbe0_with_vibrations": 5.635}, "cations": {"Ge": {"anions_around": 4.0, "median_bond_angstrom": 1.758}, "Mg": {"anions_around": 4.673, "median_bond_angstrom": 2.037}}, "largest_force_left_ev_angstrom": 0.043, "structure_from_learned_potential": {"lattice_angstrom": [[11.533, 0.0, 0.0], [0.0, 11.533, 0.0], [0.0, 0.0, 11.533]], "sites_fractional": [["Mg", 0.3705, 0.1374, 0.8971], ["O", 0.5261, 0.2613, 0.6008], ["O", 0.3012, 0.482, 0.0286], ["Mg", 0.3327, 0.449, 0.8554], ["O", 0.9996, 0.5536, 0.3169], ["Mg", 0.0382, 0.6283, 0.1599], ["Mg", 0.5224, 0.3195, 0.9932], ["Mg", 0.1262, 0.2185, 0.8069], ["O", 0.6319, 0.1059, 0.4549], ["O", 0.8539, 0.9398, 0.4328], ["O", 0.6458, 0.6228, 0.0093], ["O", 0.1983, 0.8115, 0.6653], ["O", 0.8118, 0.0263, 0.1072], ["O", 0.2918, 0.8236, 0.898], ["O", 0.7321, 0.3349, 0.7109], ["O", 0.8417, 0.5173, 0.5974], ["O", 0.0518, 0.0425, 0.6189], ["Mg", 0.3648, 0.3597, 0.1616], ["Mg", 0.3417, 0.7567, 0.7438], ["Mg", 0.8586, 0.7894, 0.5127], ["Mg", 0.9417, 0.3212, 0.1128], ["Mg", 0.7782, 0.5155, 0.0136], ["O", 0.4388, 0.3232, 0.8372], ["Mg", 0.8403, 0.5245, 0.2555], ["Mg", 0.8478, 0.9452, 0.252], ["Mg", 0.4607, 0.6682, 0.4244], ["Mg", 0.899, 0.11, 0.6817], ["Mg", 0.5982, 0.7673, 0.6074], ["Mg", 0.0859, 0.958, 0.7684], ["O", 0.5365, 0.846, 0.8522], ["Mg", 0.5925, 0.982, 0.7522], ["Mg", 0.5298, 0.5907, 0.1338], ["Mg", 0.0796, 0.3996, 0.3255], ["Mg", 0.2151, 0.0762, 0.568], ["O", 0.0682, 0.4314, 0.1201], ["O", 0.2203, 0.223, 0.6619], ["Mg", 0.2739, 0.9716, 0.3388], ["O", 0.8045, 0.6621, 0.4133], ["Ge", 0.5727, 0.1589, 0.3247], ["O", 0.6224, 0.624, 0.7203], ["O", 0.1097, 0.567, 0.6934], ["O", 0.0541, 0.9341, 0.0299], ["Mg", 0.9448, 0.6727, 0.9199], ["O", 0.6667, 0.2515, 0.9369], ["Ge", 0.6965, 0.7197, 0.3199], ["Mg", 0.6547, 0.3928, 0.2335], ["O", 0.98, 0.2717, 0.2689], ["Mg", 0.0737, 0.2474, 0.5632], ["Mg", 0.4852, 0.0931, 0.5855], ["Ge", 0.4312, 0.8538, 0.9617], ["O", 0.7968, 0.4027, 0.1345], ["O", 0.1974, 0.0742, 0.8658], ["O", 0.1533, 0.8849, 0.4253], ["Mg", 0.8503, 0.8639, 0.7807], ["Mg", 0.2178, 0.9577, 0.9896], ["Mg", 0.336, 0.7573, 0.2167], ["O", 0.4257, 0.7407, 0.0642], ["Mg", 0.7468, 0.5097, 0.7344], ["Ge", 0.08, 0.9021, 0.1773], ["O", 0.4247, 0.6135, 0.2686], ["O", 0.3556, 0.438, 0.6093], ["O", 0.3747, 0.8305, 0.368], ["O", 0.7613, 0.4063, 0.3769], ["Mg", 0.0213, 0.9935, 0.4481], ["Mg", 0.6945, 0.2187, 0.5774], ["O", 0.3983, 0.9947, 0.0061], ["O", 0.5039, 0.037, 0.2672], ["O", 0.3935, 0.2252, 0.0518], ["Mg", 0.288, 0.6598, 0.9703], ["Mg", 0.6407, 0.706, 0.8654], ["Ge", 0.0801, 0.7133, 0.6674], ["Mg", 0.2765, 0.7879, 0.5061], ["O", 0.868, 0.4889, 0.8633], ["O", 0.4217, 0.724, 0.5957], ["O", 0.0168, 0.0136, 0.2631], ["Mg", 0.7134, 0.527, 0.4817], ["Mg", 0.1016, 0.721, 0.3638], ["O", 0.3654, 0.6064, 0.8175], ["O", 0.5233, 0.4181, 0.1287], ["Mg", 0.763, 0.7455, 0.0693], ["O", 0.5485, 0.5362, 0.5001], ["Mg", 0.9266, 0.0433, 0.9859], ["O", 0.0081, 0.7139, 0.532], ["O", 0.2612, 0.1199, 0.2436], ["Mg", 0.0191, 0.4505, 0.7809], ["Mg", 0.8366, 0.2562, 0.3566], ["O", 0.6704, 0.5889, 0.2462], ["O", 0.9287, 0.0095, 0.8187], ["Mg", 0.8226, 0.2977, 0.8611], ["O", 0.8873, 0.6282, 0.0828], ["Mg", 0.7471, 0.1768, 0.0739], ["O", 0.7598, 0.8356, 0.6407], ["O", 0.0579, 0.4084, 0.5073], ["Mg", 0.302, 0.2169, 0.3755], ["O", 0.9791, 0.2837, 0.7282], ["O", 0.474, 0.1025, 0.7638], ["Mg", 0.4661, 0.5674, 0.6615], ["Mg", 0.2037, 0.4965, 0.5621], ["O", 0.5539, 0.9364, 0.5885], ["O", 0.6885, 0.216, 0.2426], ["O", 0.473, 0.2752, 0.3503], ["O", 0.2545, 0.3804, 0.3022], ["O", 0.1404, 0.1607, 0.4359], ["O", 0.6009, 0.7783, 0.4227], ["O", 0.2343, 0.9011, 0.1681], ["O", 0.1109, 0.6132, 0.9654], ["Mg", 0.5012, 0.9285, 0.416], ["Mg", 0.7222, 0.9796, 0.5433], ["O", 0.9981, 0.7889, 0.2332], ["Mg", 0.2749, 0.5503, 0.3048], ["Mg", 0.5899, 0.2426, 0.7779], ["O", 0.0007, 0.7756, 0.7805], ["Ge", 0.1507, 0.4693, 0.0039], ["O", 0.1539, 0.3846, 0.8738], ["O", 0.359, 0.0628, 0.4773], ["O", 0.1948, 0.6625, 0.2094], ["Mg", 0.3918, 0.0883, 0.1475], ["Mg", 0.0999, 0.1565, 0.2719], ["O", 0.2282, 0.6266, 0.4532], ["Mg", 0.9604, 0.5532, 0.4833], ["O", 0.7327, 0.8214, 0.2171], ["Mg", 0.4793, 0.3854, 0.4908], ["Mg", 0.3748, 0.2864, 0.6818], ["O", 0.7215, 0.0851, 0.6862], ["O", 0.8632, 0.2108, 0.5232], ["Mg", 0.8767, 0.3558, 0.6051], ["O", 0.7965, 0.7697, 0.9049], ["O", 0.9081, 0.2178, 0.9865]]}, "structure_after_r2scan": {"lattice_angstrom": [[11.564, 0.067, -0.042], [0.067, 11.494, 0.122], [-0.042, 0.122, 11.427]], "sites_fractional": [["Mg", 0.3772, 0.14, 0.8959], ["O", 0.5244, 0.2636, 0.596], ["O", 0.3004, 0.4719, 0.0391], ["Mg", 0.3327, 0.4452, 0.8667], ["O", 0.0092, 0.5644, 0.3094], ["Mg", 0.048, 0.6457, 0.1475], ["Mg", 0.528, 0.3174, 0.9925], ["Mg", 0.1304, 0.2197, 0.8004], ["O", 0.6409, 0.1124, 0.4479], ["O", 0.8576, 0.9449, 0.4303], ["O", 0.6487, 0.6383, 0.0238], ["O", 0.197, 0.8078, 0.6658], ["O", 0.8035, 0.9816, 0.0846], ["O", 0.2911, 0.8191, 0.903], ["O", 0.7319, 0.3376, 0.714], ["O", 0.8382, 0.5149, 0.589], ["O", 0.0546, 0.0452, 0.6232], ["Mg", 0.3765, 0.3525, 0.1709], ["Mg", 0.3364, 0.7476, 0.7498], ["Mg", 0.8556, 0.7904, 0.5087], ["Mg", 0.9261, 0.316, 0.1237], ["Mg", 0.7779, 0.5317, 0.0184], ["O", 0.4407, 0.3233, 0.834], ["Mg", 0.8513, 0.5653, 0.2374], ["Mg", 0.8521, 0.936, 0.2519], ["Mg", 0.4568, 0.6671, 0.4309], ["Mg", 0.8975, 0.113, 0.6835], ["Mg", 0.5957, 0.7663, 0.6115], ["Mg", 0.0858, 0.9564, 0.7713], ["O", 0.5374, 0.8473, 0.8527], ["Mg", 0.5928, 0.9822, 0.7511], ["Mg", 0.5327, 0.5921, 0.1396], ["Mg", 0.0768, 0.4025, 0.3186], ["Mg", 0.2171, 0.0809, 0.574], ["O", 0.0723, 0.3977, 0.1246], ["O", 0.2182, 0.2325, 0.6535], ["Mg", 0.2715, 0.9791, 0.3431], ["O", 0.8114, 0.6602, 0.4071], ["Ge", 0.5762, 0.1603, 0.3162], ["O", 0.6196, 0.6248, 0.7271], ["O", 0.1085, 0.5623, 0.6897], ["O", 0.0606, 0.93, 0.024], ["Mg", 0.9379, 0.669, 0.9147], ["O", 0.6641, 0.2367, 0.9344], ["Ge", 0.6894, 0.7154, 0.3256], ["Mg", 0.6608, 0.3913, 0.2356], ["O", 0.9696, 0.2713, 0.2827], ["Mg", 0.0657, 0.2454, 0.5505], ["Mg", 0.4877, 0.0973, 0.583], ["Ge", 0.432, 0.8516, 0.9614], ["O", 0.8039, 0.4256, 0.1497], ["O", 0.2002, 0.0741, 0.8611], ["O", 0.1501, 0.8883, 0.4234], ["Mg", 0.8508, 0.8642, 0.7743], ["Mg", 0.2236, 0.9582, 0.9868], ["Mg", 0.3417, 0.7642, 0.2181], ["O", 0.4329, 0.7439, 0.0708], ["Mg", 0.7459, 0.5129, 0.7307], ["Ge", 0.0854, 0.9098, 0.1755], ["O", 0.4254, 0.615, 0.2737], ["O", 0.3581, 0.4426, 0.5958], ["O", 0.3735, 0.8351, 0.3705], ["O", 0.709, 0.3571, 0.4126], ["Mg", 0.0235, 0.0022, 0.451], ["Mg", 0.6927, 0.2377, 0.5624], ["O", 0.4004, 0.9934, 0.0043], ["O", 0.507, 0.0357, 0.2668], ["O", 0.4028, 0.223, 0.0531], ["Mg", 0.2825, 0.6552, 0.9964], ["Mg", 0.6385, 0.7057, 0.8708], ["Ge", 0.0803, 0.7106, 0.6683], ["Mg", 0.2755, 0.7896, 0.507], ["O", 0.866, 0.4974, 0.867], ["O", 0.4182, 0.7239, 0.5999], ["O", 0.0114, 0.0228, 0.2477], ["Mg", 0.7108, 0.516, 0.4704], ["Mg", 0.0917, 0.7295, 0.3747], ["O", 0.3656, 0.6011, 0.8275], ["O", 0.5311, 0.4193, 0.1258], ["Mg", 0.7699, 0.788, 0.062], ["O", 0.5524, 0.5412, 0.5069], ["Mg", 0.929, 0.035, 0.9831], ["O", 0.0052, 0.7155, 0.5326], ["O", 0.261, 0.1278, 0.2411], ["Mg", 0.0234, 0.4531, 0.7948], ["Mg", 0.8295, 0.2431, 0.3664], ["O", 0.6683, 0.5768, 0.2677], ["O", 0.9276, 0.0072, 0.8172], ["Mg", 0.8201, 0.2914, 0.866], ["O", 0.8888, 0.6481, 0.0843], ["Mg", 0.7375, 0.1427, 0.0652], ["O", 0.7594, 0.8367, 0.6357], ["O", 0.0571, 0.41, 0.501], ["Mg", 0.3005, 0.2195, 0.3773], ["O", 0.9748, 0.2864, 0.7456], ["O", 0.4739, 0.1017, 0.7611], ["Mg", 0.4664, 0.5638, 0.665], ["Mg", 0.2037, 0.4943, 0.5531], ["O", 0.555, 0.939, 0.5857], ["O", 0.6933, 0.2056, 0.2262], ["O", 0.4716, 0.2744, 0.3358], ["O", 0.2543, 0.3834, 0.3076], ["O", 0.1371, 0.1515, 0.4321], ["O", 0.5986, 0.7764, 0.4279], ["O", 0.2384, 0.9098, 0.1709], ["O", 0.0987, 0.5927, 0.9657], ["Mg", 0.5013, 0.9284, 0.4166], ["Mg", 0.7223, 0.9851, 0.5422], ["O", 0.0061, 0.7949, 0.2335], ["Mg", 0.272, 0.5546, 0.2942], ["Mg", 0.5923, 0.238, 0.771], ["O", 0.0005, 0.7728, 0.7803], ["Ge", 0.1518, 0.4529, 0.013], ["O", 0.1608, 0.3761, 0.8783], ["O", 0.3579, 0.0684, 0.4783], ["O", 0.2121, 0.6632, 0.1685], ["Mg", 0.3904, 0.0846, 0.1474], ["Mg", 0.0982, 0.1634, 0.2663], ["O", 0.2239, 0.6326, 0.4433], ["Mg", 0.9613, 0.5548, 0.4816], ["O", 0.7302, 0.8178, 0.225], ["Mg", 0.4889, 0.3895, 0.4802], ["Mg", 0.3742, 0.2937, 0.6756], ["O", 0.7183, 0.0918, 0.6831], ["O", 0.8783, 0.2118, 0.5319], ["Mg", 0.8784, 0.3563, 0.6168], ["O", 0.794, 0.7696, 0.8954], ["O", 0.8926, 0.2049, 0.0039]]}, "run_times": ["r²SCAN and HSE06 on the channel's crystal in our DFT code (8 atoms): 279 s on 16 vCPUs (AMD EPYC).", "melt, quench and vibrations of the glass with PET-MAD, 6 runs (128 atoms): 1,660 to 3,538 s each on 4 vCPUs (AMD EPYC, Intel Xeon).", "r²SCAN relaxation of the glass in our DFT code, 6 runs (128 atoms): 88 to 801 s each on 16 vCPUs (AMD EPYC, Intel Xeon).", "levels of the glass in our DFT code, once with HSE06 and twice with dielectric-dependent PBE0, 6 runs (128 atoms): 299 to 597 s each on 16 vCPUs (AMD EPYC, Intel Xeon).", "melt and quench of the insulator on the channel with PET-MAD, 10 runs (276 atoms): 666 to 2,208 s each on 16 vCPUs (AMD EPYC, Intel Xeon).", "r²SCAN relaxation of the stack in our DFT code, 10 runs (276 atoms): 274 to 683 s each on 16 vCPUs (AMD EPYC, Intel Xeon)."]}